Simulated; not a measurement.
{"formula": "LiCaYBr6", "space_group": "P-31c", "property": "point defect", "of": {"defect": "Li on Ca's site"}, "method": {"name": "DD-RSH-CAM supercell at one k-point, with the atoms held where r²SCAN+rVV10 left them after a search in PBEsol, and corrected for its size", "program": "VASP 6.6.1, with our DFT code for the band gap and the permittivities, and pydefect 0.10.1 for the correction"}, "notes": ["Charges from +3 to −1 were calculated, in a supercell of 54 atoms whose images lie 12.0 Å apart. There, at one mean-value k-point, away from Γ, VASP relaxed 22 defect structures with PBEsol, and then, with r²SCAN+rVV10, the best at each charge that the defect held. A relaxation stops, often at its first step in the second functional, once it is predicted to gain under 4 meV more in the first or 8 meV in the second, and that gain is counted. One that runs out of steps may have up to 50 meV left. The size correction (after Kumagai and Oba) uses a static permittivity of 8.3 to 8.7 by axis.", "VASP then ran DD-RSH-CAM on four of the defect's structures and on the perfect cell, with the atoms held. Those are the states that were stable in r²SCAN or might become so, and the hybrid hasn't tested any other charge. The valence-band top is the perfect cell's highest level, moved by r²SCAN's step from its k-point to the true top, and the gap of 6.8 eV is DD-RSH-CAM's by our DFT code. DD-RSH-CAM's share of exact exchange falls from 100% at short range to 30% at long range, which is the inverse of the crystal's electronic permittivity, and is half way between at 0.4 Å.", "The remaining notes are on the crystal's structure and ground state.", "The gap of a halide in r²SCAN+rVV10 is typically 25 to 35% too narrow, by our tests."], "caution": "Some of these results are doubtful; see the notes after them.", "structure": {"cell": {"a": 6.932, "c": 12.756}, "sites": [["Li", "2c", "1/3", "2/3", 0.25], ["Ca", "2b", 0, 0, 0], ["Y", "2d", "2/3", "1/3", 0.25], ["Br", "12i", 0.0074, 0.3499, 0.127]], "relaxed_in": "r²SCAN+rVV10", "starting_structure": "a calculated one from the Alexandria database"}, "values": {"stable_charges": null, "transition_levels": null}, "ground_state": {"method": "r²SCAN+rVV10", "program": "our DFT code", "energy_above_hull_meV_per_atom": 9, "magnetic_order": "none"}, "notes_on_the_results": {"notes": ["Its levels in DD-RSH-CAM aren't settled, since not every run finished soundly.", "Counting from the valence-band top, the study from r²SCAN+rVV10's energies, in HSE06's gap of 5.2 eV, has (0/−1) at 1.14 eV. That puts (0/−1) 4.08 eV below HSE06's conduction-band bottom. That study's energy at a charge of 0 isn't plain r²SCAN's, whose self-interaction tends to spread a carrier. The trapped hole's energy is taken from its orbital, as calculated in the same structure without that carrier.", "These further numbers aren't settled. By DD-RSH-CAM's own states, at +1, 0 and −1, the metastable (0/−1) lies 1.26 eV above the valence-band top, and (+1/−1) lies 1.38 eV above the valence-band top."], "on_the_method": {"known_error": "This sort of defect wasn't checked systematically, but donors' levels deeper than 0.1 eV were 0.4 eV from measured ones on average, and anion vacancies' 0.2 eV."}}, "run_times": {"this_property": ["Our DFT code, r²SCAN DFPT permittivity and Born charges with their ground state (18 atoms, 32 k-points, further k-points of its own for the field's response): 17 s on 16 vCPUs (Intel Xeon).", "Our DFT code, RPA@r²SCAN dielectric matrix at one q-point with its ground state (18 atoms, 4 k-points, 2,215 empty bands, 100 eV screening cutoff): 3.6 min on 16 vCPUs (Intel Xeon).", "Our DFT code, DD-RSH-CAM single point (18 atoms, 12 k-points): 59 s on 16 vCPUs (Intel Xeon).", "Our DFT code, r²SCAN single point, 2 runs (18 atoms): 13 s (32 k-points) and 17 s (75 k-points) on 4 vCPUs (Intel Xeon).", "Our DFT code, r²SCAN single point with band energies (18 atoms, 32 k-points, bands at 25 k-points): 7 s on 16 vCPUs (Intel Xeon).", "Our DFT code, r²SCAN single point with band energies, 2 runs (18 atoms): 18 s (48 k-points, bands at 4 k-points) and 19 s (32 k-points, bands at 9 k-points) on 4 vCPUs (Intel Xeon).", "Our DFT code, HSE06 single point (18 atoms, 12 k-points): 29 s on 16 vCPUs (Intel Xeon).", "Our DFT code, r²SCAN DFPT Γ-point phonons, permittivity and Born charges with their ground state (18 atoms, 32 k-points, further k-points of its own for the field's response): 39 s on 16 vCPUs (Intel Xeon).", "pydefect, finite-size charge corrections, 31 runs: 2 to 4 s each on 4 vCPUs, summing to 75 s.", "Its runs, timed or not, include those on the perfect crystal, and the semilocal search for the defect's structures."]}}